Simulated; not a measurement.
{"formula": "YNi9In2", "space_group": "P4/mbm", "property": "magnetic ground state among collinear orders", "method": {"name": "r²SCAN", "program": "dft", "known_error": "On metals of V to Ni other than oxides and halides in our tests, it told rightly whether a magnet has a net moment or is an antiferromagnet in 82 of 96, made strong magnets' net moments 14% too large on average, and gave moments to 13 of 22 that have no magnetic order. Its competing phases and elements may have used one too. Put on one zero, their energies agreed within 0.13 meV per atom in nine of ten, but about one magnetic run in fifty ended in another state."}, "notes": ["The moments are spins alone, and a site's is that within a sphere whose radius is about 0.4 of its atom's shortest bond.", "A label such as Ni1 counts that element's sites, in the structure's order.", "r²SCAN can give a metal moments that are too large, or that the real one lacks, and can choose the wrong order."], "caution": "Some of these results are doubtful; see the notes after them.", "values": {"magnetic_order": "antiferromagnetic", "kind_of_order_is_decided_in_this_method": true, "net_moment_μB_per_formula_unit": 0.0, "site_moments_μB": {"Ni1": [0.54, -0.54], "Ni2": [0.64, -0.64], "Ni3": [0.46, -0.46]}, "list_of_orders": [{"order": "the ground state's order (spins opposed in none of the Ni3–Ni3 pairs at 2.39 Å, all at 2.43 Å, none of the Ni2–Ni2 pairs at 2.50 Å, none at 3.53 Å and all of the Ni1–Ni1 pairs at 4.82 Å)", "energy_meV_per_magnetic_atom": -8.9}, {"order": "parallel spins", "energy_meV_per_magnetic_atom": 0}, {"order": "spins opposed in none of the Ni3–Ni3 pairs at 2.39 Å, all at 2.43 Å, half of the Ni2–Ni2 pairs at 2.50 Å, all at 3.53 Å and all of the Ni1–Ni1 pairs at 4.82 Å (0.4 μB on only 7/9 of the Ni)", "energy_meV_per_magnetic_atom": 9.2}]}, "structure": {"cell": {"a": 8.143, "c": 4.846}, "sites": [["Y", "2a", 0, 0, 0], ["Ni", "2c", 0, 0.5, 0.5], ["Ni", "8j", 0.0645, 0.2065, 0.5], ["Ni", "8k", 0.1762, 0.6762, 0.2522], ["In", "4g", 0.3752, 0.8752, 0]], "relaxed_in": "r²SCAN", "starting_structure": "a calculated one from the Materials Project"}, "ground_state": {"method": "r²SCAN", "program": "dft", "energy_above_hull_meV_per_atom": 4}, "notes_on_the_results": {"notes": ["By their coarse meshes of k-points, the list's energies can be several meV off.", "Spins are parallel out to 2.40 Å, and opposed in all of the Ni3–Ni3 pairs at 2.44 Å and in none of the Ni1–Ni2 pairs at 2.45 Å. The spins form (001) layers 1.2 to 2.4 Å apart, three up and three down.", "This is the lowest state found from 21 collinear starts. The list's distances and energies, per Ni, are from rougher runs with fewer k-points, on the structure relaxed from parallel spins. With the two compared states relaxed and with the full k-points, this state lies 9.0 meV per Ni below parallel spins. The list leaves out further states, from +12.8 up."]}}